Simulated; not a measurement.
{"formula": "MoCo2Ru", "space_group": "P4/mmm", "property": "magnetocrystalline anisotropy and orbital moments", "method": {"name": "r²SCAN with spin–orbit coupling, in the projected form, by second variation, summed by tetrahedra, without the spins' canting", "program": "dft", "known_error": "On 20 ferromagnetic metals in our tests, given their measured structures and orders, it had the measured easy direction for 16 and the anisotropy constant within a factor of two for 10, but another order can reverse its sign. r²SCAN has no unique form for spins that can tilt. On 60 random magnets with small cells, in the DFT code but with smearing, older PAW data and coarser k-meshes, the spin–orbit part in its multicollinear form, which we trust less, differed from the projected form's by a median of 21%, and had the other sign for 6."}, "notes": ["In the calculated order, spins are opposed in all of the Co–Co pairs at 2.61 Å and in none at 3.67 Å. The real crystal's pattern can be another.", "The anisotropy is for 0 K, and includes the dipolar energy. We haven't tested the orbital moments against measurements.", "The remaining notes are on the crystal's structure and ground state.", "r²SCAN puts the magnetic metals Cr, Fe and Co too low in energy beside many of their compounds, so one that has been made can seem unstable, most of all where that element is among its competing phases.", "r²SCAN can give a metal moments that are too large, or that the real one lacks, and can choose the wrong order."], "caution": "Some of these results are doubtful; see the notes after them.", "values": {"anisotropy_constant_MJ_per_m3": 0.34, "anisotropy_energy_meV_per_magnetic_atom": 0.053, "easy_axis": "c", "direction_is_clear_of_the_k_point_error": true, "orbital_moments_μB": {"spins along c": {"Co": 0.069}, "spins along a": {"Co": 0.063}}}, "structure": {"cell": {"a": 3.691, "c": 3.674}, "sites": [["Mo", "1a", 0, 0, 0], ["Co", "2e", 0, 0.5, 0.5], ["Ru", "1c", 0.5, 0.5, 0]], "relaxed_in": "r²SCAN", "starting_structure": "a calculated one from the Alexandria database"}, "ground_state": {"method": "r²SCAN", "program": "dft", "energy_above_hull_meV_per_atom": 136, "magnetic_order": "antiferromagnetic"}, "notes_on_the_results": {"notes": ["Spin–orbit coupling is added to the collinear state by second variation. In r²SCAN the spin moments within atomic spheres are Co ±1.37 μB.", "The easy axis is c. Spins at right angles to it, along a, cost 0.053 meV per magnetic atom more, so K = 0.341 MJ/m³, to within about 0.025 from the k-points and how they are summed.", "In meV per magnetic atom, the energy along a less that along c is made of +0.0389 from spin–orbit coupling in second variation with smearing, +0.0020 from removing the smearing and +0.0123 from the dipolar fields between the atoms (without a sample's shape). Half the change in each element's spin–orbit energy is Mo +0.0231, Co +0.0993, Ru −0.0862. That splits what two elements cause together equally between them, and would add up to the first part if second order were exact.", "Orbital moments are means over a site's atoms, projected on orthogonalised (Löwdin) atomic orbitals, in second variation, and positive where parallel to the atom's spin.", "The elements' parts nearly cancel, so second variation may be far off a self-consistent result.", "The dipolar part is summed over the spin density of the run without spin–orbit coupling. It leaves out each atom's field on itself, taking an atom to be all the points that lie nearest to it.", "In its projected form, r²SCAN sees the spin density only along the direction that is being tested, so a tilt of the spins away from that direction has no exchange field. Symmetry lets the spins cant when they lie along some of these directions. The projected form leaves out the energy of that canting, which can exceed the whole anisotropy, and reverse its sign.", "The finest k-mesh has 5,488 points. The directions' energies are summed on it by tetrahedra, which have no smearing but converge more slowly with the k-mesh. The density, the spin and orbital moments and the elements' shares have a Gaussian smearing of 0.1 eV. The PAW data and the cutoff, of 561 eV, are the defaults of the DFT code."]}, "run_times": {"this_property": ["r²SCAN single point (4 atoms, 686 k-points, spin-polarised): 14 s on 4 vCPUs (Intel Xeon).", "NumPy and SciPy, dipolar sum over the spin density: 1 s on 4 vCPUs (Intel Xeon).", "r²SCAN single point with force-theorem magnetic anisotropy, continued from the converged state (4 atoms, 686 k-points, 5,488-point k-mesh for the non-self-consistent bands, spin-polarised): 2.1 min on 4 vCPUs (Intel Xeon).", "Together these used 9.3 vCPU-minutes."]}}